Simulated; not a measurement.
{"formula": "LaPd6B", "space_group": "R-3m", "property": "optical response and colour of a metal", "method": {"name": "r²SCAN", "program": "dft", "known_error": "In our tests on 21 metals, its reflectance near 633 nm missed the measured one by 4 percentage points in the median, but by 19 to 28 in copper, TiN and AuAl₂, and in an earlier test by 38 in VN."}, "notes": ["The spectrum is that of independent particles, without local fields or spin–orbit coupling. The free electrons' damping isn't calculated, but taken as 0.1 eV. The transitions between bands are smeared by 0.1 eV, and their lifetimes, which would smooth peaks and dips, are left out.", "A reflectance is a flat surface's at normal incidence, and the colour is that of its mirror reflection in daylight. They and ε are means over polarisations. The film is free-standing and has that mean ε, and the sunlight is AM1.5G. The sphere is far smaller than the wavelength, and a value for a range is a mean over photon energy. The dip is the lowest clear local minimum from 390 to 750 nm, and its place is only rough.", "r²SCAN misplaces the f levels of La, so the transitions from or to them are unreliable.", "The lowest plasmon is taken as the first energy at which ε₁ rises through zero with an ε₂ under 2, or under 5 if that zero is sharp. The strongest peak of energy loss can lie far higher. Over 8 eV ε₁ often grazes zero, so the plasmon can be many eV wide, and another zero could have counted. Its energy hasn't been tested against measurement."], "values": {"unscreened_plasma_energy_of_free_electrons_eV": 3.32, "least_unscreened_plasma_energy_over_polarisations_eV": 2.82, "polarisation_of_plasmon_and_onset": "along c", "lowest_plasmon_eV": 8.88, "interband_onset_eV": null, "reflectance_percent": {"450 nm": 46, "550 nm": 45, "633 nm": 51, "650 nm": 52}, "permittivity_at_633_nm": {"ε1": -0.51, "ε2": 16}, "dip_in_reflectance": {"wavelength_nm": 510, "reflectance_percent": 44}, "interband_ε2": {"0.5 eV": 34, "0.75 eV": 22, "1 eV": 22, "1.25 eV": 32, "1.5 eV": 28, "2 eV": 16, "3 eV": 15, "5 eV": 8.1}, "plasmonic_quality_−ε1/ε2_at_633_nm": 0.03, "colour_CIELAB": {"L*": 74, "a*": 4, "b*": 1, "C*": 4}, "sunlight_absorbed_by_an_opaque_piece_percent": 46, "daylight_through_a_10_nm_film_percent": 30, "width_of_hyperbolic_range_eV": 0.0, "absorption_of_a_small_sphere_in_water_um2_per_um3": {"400 to 700 nm": 16, "700 to 1350 nm": 5.2}, "mean_interband_ε2_from_800_to_2500_nm": 27}, "structure": {"cell": {"a": 5.647, "c": 14.996}, "sites": [["La", "3a", 0, 0, 0], ["Pd", "18h", 0.1605, 0.8395, 0.2449], ["B", "3b", 0, 0, 0.5]], "relaxed_in": "r²SCAN", "starting_structure": "a calculated one from the Alexandria database"}, "ground_state": {"method": "r²SCAN", "program": "dft", "energy_above_hull_meV_per_atom": 76, "magnetic_order": "none"}, "notes_on_the_results": {"notes": ["The free electrons' plasma energy is 3.32 eV (2.8 across c and 4.1 along c). The plasmon is given for light polarised along c, where the crystal conducts best. That polarisation's ε₁ first rises through zero at 2.18 eV, but with an ε₂ of 11 that is too damped to count as a plasmon. The lowest zero that is sharp, or has little loss, is the plasmon at 8.88 eV.", "Up to 8 eV, the mean ε₂ of the transitions between bands has a local peak of 32 at 1.3 eV. For light polarised along c, the ε₂ of the transitions between bands is already over 1 at 0.3 eV, the lowest energy that is looked at, so no onset is given. A clear window, in which it stays under 1 just above the plasmon, is looked for only where the plasmon lies under 5 eV.", "At 633 nm, depending on the polarisation, it reflects 52% across c and 48% along c, a contrast of 5 points by the unrounded values.", "The absorption of a small sphere of it in water has no strong, clear peak between 0.5 and 5 eV, but rises to 64 μm² per μm³ by 5 eV. The sphere's plasmon needs ε₁ near −3.5 and a small ε₂.", "From 0.56 eV to 1.55 eV, ε₁ is negative for one polarisation and positive for another, and that is the widest of several such stretches. But to count as hyperbolic it has to be larger in size than ε₂ in both, and no such range is 0.05 eV wide. Within that stretch it comes nearest at 0.84 eV, where ε is 18 + 20i across c and −22 + 25i along c."]}, "run_times": {"this_property": ["r²SCAN single point with independent-particle optics (8 atoms, 448 k-points, 146 bands, k·p interpolation between the k-points): 2.2 min on 4 vCPUs (AMD EPYC)."]}}